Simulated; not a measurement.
{"formula": "Cs3PaPu2Se6", "space_group": "C2/m", "property": "electric field gradients and quadrupole couplings", "method": {"name": "r²SCAN+rVV10", "program": "dft", "known_error": "In our tests on 74 crystals, none a known magnet or with a U, 83 quadrupole couplings lay typically 10% from the measured ones, but small ones can be far off, and in four salts with nearly degenerate d orbitals Fe's Mössbauer splittings were mostly 1.6 to 3 times too large."}, "notes": ["The gradients are for atoms at rest. Vzz is the tensor's principal value of largest size. A coupling is the size of eQVzz/h, for the isotope's tabulated quadrupole moment Q (Stone, IAEA, INDC(NDS)-0833, 2021). A site's number counts its element's sites in the structure's order.", "Spin–orbit coupling is left out, which can move the gradients at and beside Pa and Pu. In our tests it moved some heavy elements' by next to nothing, and Bi's in Bi₂Se₃ by over half.", "The gradients are those of the magnetic state, whose order, uneven filling of the orbitals or slight distortion can give a site a gradient or an asymmetry that the structure's symmetry forbids. Where it makes a site's atoms differ, the largest is given. An NQR line leaves out the hyperfine field of that order, which would split it.", "The remaining notes are on the crystal's structure and ground state.", "Few compounds of Pa have been made, so a missing competing phase is likelier than usual.", "A partly filled 5f shell has several states in r²SCAN, and a calculation can end in one that is up to 0.1 eV per atom above the lowest, with another gap and another ranking of the magnetic orders.", "The ground state's moments on protactinium and plutonium are the spins alone, without the orbital moments that spin–orbit coupling brings. The real moments on protactinium and plutonium, and their order, may be quite different, or they may vanish.", "r²SCAN+rVV10 can give a metal moments that are too large, or that the real one lacks, and can choose the wrong order."], "caution": "Some of these results are doubtful; see the notes after them.", "structure": {"cell": {"a": 7.486, "b": 13.034, "c": 8.678, "beta": 106.83}, "sites": [["Cs", "2a", 0, 0, 0], ["Cs", "4g", 0, 0.3303, 0], ["Pa", "2d", 0, 0.5, 0.5], ["Pu", "4h", 0, 0.1663, 0.5], ["Se", "4i", 0.2385, 0, 0.6901], ["Se", "8j", 0.2247, 0.338, 0.6893]], "relaxed_in": "r²SCAN+rVV10", "starting_structure": "a calculated one from the Alexandria database"}, "values": {"sites": {"Cs1": {"Vzz_1e21_V_per_m2": -13.5, "asymmetry": 0.03, "Vzz_axis": "at 41° to its shortest bond (to Se)", "isotope": "133Cs", "quadrupole_coupling_size_MHz": 1.12, "highest_NQR_line_MHz": 0.239}, "Cs2": {"Vzz_1e21_V_per_m2": -13.3, "asymmetry": 0.02, "Vzz_axis": "at 41° to its shortest bond (to Se)", "isotope": "133Cs", "quadrupole_coupling_size_MHz": 1.1, "highest_NQR_line_MHz": 0.236}, "Pa": {"Vzz_1e21_V_per_m2": null}, "Pu": {"Vzz_1e21_V_per_m2": null}, "Se1": {"Vzz_1e21_V_per_m2": 0.7, "asymmetry": 0.72}, "Se2": {"Vzz_1e21_V_per_m2": -0.8, "asymmetry": 0.02}}}, "ground_state": {"method": "r²SCAN+rVV10", "program": "dft", "energy_above_hull_meV_per_atom": 0, "magnetic_order": "ferromagnetic", "kind_of_order_is_decided_in_this_method": false}, "notes_on_the_results": {"notes": ["In 10²¹ V/m², Vzz comes out as +6.46 (asymmetry 0.49) at Pa and +9.69 (asymmetry 0.70) at Pu. That isn't given as a value, since the f shell may be partly filled, and this calculation can't be relied on for which of its orbitals are filled.", "At Se1 and Se2, a coarser mesh of k-points may change the gradient by up to a quarter, or by 0.04 × 10²¹ V/m² where it is small.", "The remaining notes are on the crystal's structure and ground state.", "The magnetic order is undecided, since the states that were compared may fill their orbitals differently.", "The ground state's Fermi level lies less than 0.1 eV above a gap of about 0.3 eV, with 1 electron between them for every 12 atoms. r²SCAN puts the filled 5f levels of protactinium and plutonium too high and the empty ones too low, which can close a gap, and then makes its magnetic order unreliable."]}, "run_times": {"this_property": ["r²SCAN+rVV10 single point with electric field gradients, with its SCF unconverged, 2 runs (12 atoms, 480 k-points, spin-polarised): 6.9 to 22 min each on 16 vCPUs.", "r²SCAN+rVV10 single point with electric field gradients (12 atoms, 480 k-points, spin-polarised): 12 min on 32 vCPUs (Intel Xeon).", "r²SCAN+rVV10 single point with electric field gradients (12 atoms, 245 k-points, spin-polarised): 14 min on 16 vCPUs (AMD EPYC).", "Together these used 18 vCPU-hours."]}}